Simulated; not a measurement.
{"formula": "PaHCl6", "space_group": "P-1", "property": "band gap", "method": {"name": "HSE06, without phonons or spin–orbit coupling, but for the values that name the coupling", "program": "dft", "known_error": "In our three tests on gaps that end in an empty f level, HSE06 without spin–orbit coupling lay 0 to 1.1 eV above the measured optical gap."}, "notes": ["HSE06's band edges were sought on its k-mesh, at points where the ground state's bands lie at or near their edges, and where its own levels pointed to a narrower gap. So a place that symmetry doesn't fix is usually taken from those bands, and is only rough.", "The change that spin–orbit coupling makes to the gap is from HSE06 made self-consistent with it.", "Coordinates of k are in the reciprocal axes of the conventional cell.", "The remaining notes are on the crystal's structure and ground state.", "Few compounds of Pa have been made, so a missing competing phase is likelier than usual."], "values": {"band_gap_eV": 4.1, "gap_type": "indirect, but nearly direct", "valence_top_at": "near k = (−0.22, 0.09, 0.35)", "conduction_bottom_at": "zone-boundary point k = (0, 0.5, 0.5)", "least_direct_gap_eV": 4.12, "least_direct_gap_at": "near k = (0, 0.33, 0.5)", "band_gap_with_spin_orbit_eV": 3.91, "least_direct_gap_with_spin_orbit_eV": 3.94}, "structure": {"cell": {"a": 6.501, "b": 6.933, "c": 6.396, "alpha": 63.89, "beta": 59.55, "gamma": 61.17}, "sites": [["Pa", "1a", 0, 0, 0], ["H", "1c", 0, 0.5, 0], ["Cl", "2i", 0.0933, 0.7564, 0.389], ["Cl", "2i", 0.2217, 0.2822, 0.9241], ["Cl", "2i", 0.4129, 0.7584, 0.7505]], "relaxed_in": "r²SCAN+rVV10", "starting_structure": "a calculated one from the Alexandria database"}, "ground_state": {"method": "r²SCAN+rVV10", "program": "dft", "energy_above_hull_meV_per_atom": 29, "band_gap_eV": 2.78, "band_gap_with_spin_orbit_eV": 2.6, "magnetic_order": "none"}, "run_times": {"this_property": ["HSE06 single point with band energies, 2 runs (8 atoms): 31 s (3×3×3 k-mesh, bands at 4 k-points) and 2.5 min (48 k-points, bands at 5 k-points) on 16 vCPUs (Intel Xeon).", "HSE06+SOC single point with band energies (8 atoms, 3×3×3 k-mesh, bands at 4 k-points): 1.9 min on 16 vCPUs (AMD EPYC).", "Together these used 79 vCPU-minutes."]}}